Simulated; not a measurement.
{"formula": "K3Na3MnI8", "space_group": "R-3m", "property": "relaxed structure and formation energy", "method": {"name": "r²SCAN+U+rVV10 (U = 1.7 eV on Mn)", "program": "our DFT code", "known_error": "On oxides and halides with a U in our tests, it missed measured formation enthalpies by 0.03 eV per atom and volumes by 2% on average. Its competing phases and elements may have used any of our builds. Put on one zero, their energies agreed within 0.13 meV per atom in nine of ten, but about one magnetic run in fifty ended in another state."}, "notes": ["A learned potential took the relaxation's first steps, and DFT finished it. No distortion of lower symmetry was looked for, except any that an order of spins or orbitals brings, so the crystal may be unstable against one.", "The values with spin–orbit coupling rest on a further run, with no atom moved and the spins started along c. All the others leave it out. In our tests on six compounds, our DFT code and VASP differed by 0.01 eV per atom on average in the coupling's effect on the formation energy.", "The hull is built from a list of measured and predicted phases of these elements, in the same method. Most of those were relaxed by a learned potential and then loosely by DFT, which in a few left the potential's cell as it was.", "The energies of the metals with a U, and of O₂, F₂ and Cl₂, each have a shift that is fitted to measured formation enthalpies.", "A label such as I1 counts that element's sites, in the structure's order.", "The formation energy is relative to bcc K, bcc Na, Mn's fitted energy and solid I₂.", "Our list of phases has no other structure of this formula, so none was compared.", "Its gap is called direct or indirect in the zone of the magnetic cell, which is twice as large as the crystal's primitive cell and folds its bands.", "In our tests on five chlorides and bromides, the gap in r²SCAN with a U was up to 1.5 eV too narrow.", "r²SCAN+U+rVV10 can choose the wrong magnetic order, or give one to a crystal that really has none."], "caution": "Some of these results are doubtful; see the notes after them.", "values": {"formation_energy_eV_per_atom": -1.412, "energy_above_hull_meV_per_atom": 24, "band_gap_eV": 3.66, "gap_is_direct": true, "least_direct_gap_eV": 3.66, "density_g_per_cm3": 3.59, "volume_Å3_per_atom": 38.77, "magnetic_order": "antiferromagnetic", "kind_of_order_is_decided_in_this_method": false, "net_moment_μB_per_formula_unit": 0.0, "formation_energy_with_spin_orbit_eV_per_atom": -1.397, "band_gap_with_spin_orbit_eV": 3.56, "dimensions_of_bonding": 3, "is_polar": false, "nearest_neighbours_Å": {"Mn–I": 2.98, "Na–I": 3.2, "K–I": 3.44}, "neighbours": {"K": "6 I (2 at 3.44 and 4 at 3.46 Å) [KI₆ octahedron, angles 76 to 104°]", "Na": "6 I (2 at 3.20 and 4 at 3.21 Å) [NaI₆ octahedron, angles 80 to 100°]", "Mn": "6 I at 2.98 Å [MnI₆ octahedron]", "I1": "3 Na at 3.20 Å and 3 K at 3.44 Å", "I2": "1 Mn at 2.98 Å, 2 Na at 3.21 Å and 2 K at 3.46 Å"}, "lowest_mixture_of_other_formulas": [{"formula": "NaI", "space_group": "Fm-3m", "share_of_atoms": 0.4, "formation_energy_eV_per_atom": -1.472, "structure_is_from": "the Materials Project"}, {"formula": "KMnI3", "space_group": "Pnma", "share_of_atoms": 0.333, "formation_energy_eV_per_atom": -1.186, "structure_is_by_analogy": true}, {"formula": "KI", "space_group": "Fm-3m", "share_of_atoms": 0.267, "formation_energy_eV_per_atom": -1.693, "structure_is_from": "the Materials Project"}], "energy_above_that_mixture_meV_per_atom": 24}, "structure": {"cell": {"a": 9.167, "c": 23.974}, "sites": [["K", "9d", 0.5, 0, 0.5], ["Na", "9e", 0.5, 0, 0], ["Mn", "3a", 0, 0, 0], ["I", "6c", 0, 0, 0.2585], ["I", "18h", 0.155, 0.845, 0.0697]], "relaxed_in": "r²SCAN+U+rVV10 (U = 1.7 eV on Mn)", "before_relaxation": {"source": "a calculated one from the Alexandria database", "space_group": "R-3m", "cell": {"a": 9.388, "c": 24.422}, "sites": [["K", "9d", 0.5, 0, 0.5], ["Na", "9e", 0.5, 0, 0], ["Mn", "3a", 0, 0, 0], ["I", "6c", 0, 0, 0.2588], ["I", "18h", 0.151, 0.849, 0.0682]]}}, "notes_on_the_results": {"notes": ["Through its 6 I, Na shares edges with 4 Na and 2 Mn. Through its 6 I, Mn shares edges with 6 Na. That count leaves out K.", "The magnetic order is undecided, since the lowest states are too close to rank with confidence. The spins lie 9.2 Å or more apart and hardly couple, so they would be paramagnetic at all but the lowest temperatures.", "The gap depends on the order: in r²SCAN+U+rVV10 and on the same k-points, another state, with a net moment of 5.0 μB per formula unit, has a gap that is 0.24 eV narrower.", "Occupations of the d shells' natural orbitals, out of 1 for each spin, with U = 1.7 eV on Mn: Mn, majority 1.00 × 5 and minority 0.10 × 2, 0.02 × 3."]}, "run_times": {"relaxation_and_ground_state": ["The learned potential PET-OMat, first guess at the structure, which DFT may not use (15 atoms): 9 s on 4 vCPUs (Intel Xeon).", "Our DFT code, r²SCAN+U+rVV10 single point, 3 runs (15 atoms, spin-polarised): from 19 s (16 k-points) to 29 s (32 k-points, light settings) on 4 vCPUs (Intel Xeon), summing to 67 s.", "Our DFT code, r²SCAN+U+rVV10 single point, 3 runs (30 atoms, spin-polarised, light settings): from 21 s to 33 s (both of those: 16 k-points) on 16 vCPUs (Intel Xeon), summing to 83 s.", "Our DFT code, r²SCAN+U+rVV10 relaxation, 3 runs (spin-polarised): from 18 s (15 atoms, 4×4×4 k-mesh, 2 steps) to 61 s (30 atoms, 32 k-points, 2 steps) on 16 vCPUs (Intel Xeon), summing to 1.7 min.", "Our DFT code, r²SCAN+U+rVV10 single point with band energies, 3 runs (30 atoms, spin-polarised): from 66 s (8 k-points, bands at 11 k-points) to 3.3 min (32 k-points, bands at 49 k-points) on 16 vCPUs (Intel Xeon), summing to 6.0 min.", "Our DFT code, r²SCAN+U+rVV10+SOC single point with band energies (30 atoms, 8 k-points, bands at 11 k-points): 3.1 min on 16 vCPUs (Intel Xeon).", "Together these used 3.3 vCPU-hours."]}}